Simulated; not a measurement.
{"formula": "LiAlVF6", "space_group": "P-31c", "property": "effective masses", "method": {"name": "r²SCAN+U without spin–orbit coupling or phonons, as the bare bands' conductivity masses, averaged over each edge's carriers at 300 K", "program": "The DFT code and BoltzTraP2 26.3.1"}, "notes": ["A carrier's mass is the harmonic mean over directions.", "The distance to the next band is the least at one k-point, among the states within 0.1 eV of the edge.", "The moments are held in their order, which a real crystal may have lost at 300 K. Another order, even of nearly the same energy, can halve or double a heavy mass.", "Values are capped at 50 mₑ. A heavier mass is only rough, and the interpolation's noise can make it far too light.", "These masses can depend strongly on the U, and with the same U two codes differed by a quarter in one of our tests. Real carriers in such a crystal may hop as small polarons, which are left out.", "Coordinates of k are in the reciprocal axes of the conventional cell.", "The remaining notes are on the crystal's structure and ground state.", "In our tests on five chlorides and bromides, the gap in r²SCAN with a U was up to 1.5 eV too narrow. We have tested no fluoride, whose gap may be several eV too narrow.", "r²SCAN+U can choose the wrong magnetic order, or give one to a crystal that really has none."], "caution": "Some of these results are doubtful; see the notes after them.", "structure": {"cell": {"a": 5.098, "c": 8.643}, "sites": [["Li", "2b", 0, 0, 0], ["Al", "2c", "1/3", "2/3", 0.25], ["V", "2d", "2/3", "1/3", 0.25], ["F", "12i", 0.0398, 0.3679, 0.1335]], "relaxed_in": "r²SCAN+U (U = 1 eV on V)", "starting_structure": "a calculated one from the Alexandria database"}, "values": {"electron_mass_mₑ": 0.62, "electron_masses_by_direction_mₑ": {"in the ab plane": 0.61, "along c": 0.66}, "electron_density_of_states_mass_mₑ": 0.62, "effective_density_of_conduction_states_at_300_K_per_cm3": 1.2e+19, "conduction_bottom_at": "Γ", "distance_to_the_next_conduction_band_of_its_spin_eV": 0.38, "hole_mass_mₑ": "over 50", "hole_masses_by_direction_mₑ": {"in the ab plane": "over 50", "along c": "over 50"}, "hole_density_of_states_mass_mₑ": 49, "effective_density_of_valence_states_at_300_K_per_cm3": 8.6e+21, "valence_top_at": "near k = (0.31, 0.31, 0.1)", "distance_to_the_next_valence_band_of_its_spin_eV": 0.0}, "ground_state": {"method": "r²SCAN+U", "program": "dft", "energy_above_hull_meV_per_atom": 61, "magnetic_order": "antiferromagnetic", "kind_of_order_is_decided_in_this_method": false}, "notes_on_the_results": {"notes": ["Holes, whose edge lies at a point near k = (0.31, 0.31, 0.1): 58 mₑ in the ab plane and 7100 along c, with a harmonic mean of 87. Their density-of-states mass, with all bands and valleys, is 48.8 mₑ. At the edge's own wavevector, the next band of its spin lies 0.03 eV lower. Among the states within 0.1 eV of the edge, that vertical distance falls to zero.", "A check of the slopes at some points suggests that the interpolation makes the holes about 7% too light.", "The remaining notes are on the crystal's structure and ground state.", "The crystal lies 61 meV per atom above another structure of this formula, one built by analogy with a form of LiMnAlF₆, in space group P-31c too but with its atoms arranged differently.", "The magnetic order is undecided, since the lowest states are too close to rank with confidence.", "The gap depends on the order: in r²SCAN+U and on the same k-points, another state, with a net moment of 3.0 μB per formula unit, has a gap that is 0.15 eV narrower."], "on_the_method": {"known_error": "We have no test on magnets or on bands as narrow as its holes', whose masses depend strongly on the functional and the U, and whose real carriers often hop as small polarons."}}, "run_times": {"this_property": ["r²SCAN+U single point with band energies, 6 runs (18 atoms, 320 k-points, spin-polarised): from 11 s (bands at 40 k-points) to 89 s (bands at 320 k-points) on 16 vCPUs, summing to 4.1 min.", "BoltzTraP2, band interpolation and Boltzmann transport (18 atoms, 12 bands, 87 irreducible k-points): 13 s on 4 vCPUs (AMD EPYC).", "Together these used 66 vCPU-minutes."]}}